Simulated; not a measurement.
{"formula": "Mn3FeN4", "space_group": "I-42m", "property": "a calculation that gave no result", "of": {"calculation": "a search for hops in a learned potential", "settings": {"ion": "N", "by": "interstitial"}}, "method": {"name": "a search for hops in a learned potential, for the crystal as relaxed in r²SCAN", "program": "UPET 0.3.1, and the DFT code"}, "notes": ["The remaining notes are on the crystal's structure and ground state.", "r²SCAN can give a metal moments that are too large, or that the real one lacks, and can choose the wrong order.", "r²SCAN's large moments on Mn made several metals' volumes over 5% too large in our tests."], "structure": {"cell": {"a": 4.427, "c": 8.998}, "sites": [["Mn", "2a", 0, 0, 0], ["Mn", "4d", 0, 0.5, 0.25], ["Fe", "2b", 0, 0, 0.5], ["N", "8i", 0.252, 0.252, 0.377]], "relaxed_in": "r²SCAN", "starting_structure": "a calculated one from the Alexandria database"}, "ground_state": {"method": "r²SCAN", "program": "dft", "energy_above_hull_meV_per_atom": 69, "magnetic_order": "ferrimagnetic"}, "notes_on_the_results": {"notes": ["No barrier is given for interstitial N, since the search in the learned potential failed to reach the saddle of a hop that may decide the barrier. So DFT had no sound path to calculate. The search ran in the learned potential PET-OMat, in a supercell of 64 atoms that repeats every 8.9 Å, with the crystal's lattice held. The interstitial and its saddles were then relaxed again in a cell of 320 atoms (16.6 Å), whose energies are given. The interstitial can rest in several forms. Form A is at (0.35, 0.35, 0.38), with 3 Mn at 1.91 to 2.09 Å and 1 N at 1.30 Å. Form B, which is as low, is at (0.14, 0.25, 0.42), with 1 Fe at 1.87 Å, 2 Mn at 2.08 Å and 1 N at 1.29 Å. Form C, which is 0.04 eV higher, is at (0.15, 0.34, 0.32), with 1 Mn at 1.67 Å and 1 N at 1.23 Å. Form D, which is 0.55 eV higher, is at (0.25, 0.25, 0.12), with 1 Fe at 1.89 Å and 3 Mn at 1.90 Å. Energies are counted from the interstitial's lowest form. The interstitial's lowest hops are one from form B to form C, of 0.77 Å, with its saddle at 0.11 eV; one from form A to form B, of 0.65 Å in the ac plane, at 0.17 eV; one from form A to form C, of 0.77 Å, at 0.17 eV; one from form C to form C, in which 2 atoms move together, by 0.77 and 0.77 Å, at 0.21 eV; one from form A to form D, of 2.32 Å along c, at 1.46 eV. Of 40 candidate hops, 19 were followed to a saddle. The search dropped 5 of the 40 beforehand, for lying over about 5 eV halfway or for sliding to another resting place. As the potential relaxes them, without DFT, the hops that it followed to a saddle cross the crystal in the ab plane at 1.47 eV, which is at best an upper limit. That figure doesn't count as a value. As the potential relaxes it, a form of the interstitial has equivalent places 0.7 Å apart, which the search counts as one. No saddle was sought for the step between them, so if the path needs that step, the barrier may be higher. Halfway along, and roughly relaxed by the potential in the smaller cell, 2 hops whose saddles weren't reached lie at 0.82 eV and 0.85 eV. The search broke down there, so that is no result. Their bands had their highest images at 4.92 eV and 20.58 eV when given up, which is no result either. Every barrier, place, length and energy here, but the perfect crystal's, comes from structures that the learned potential relaxed and DFT didn't. Fixed settings of the search for hops, unless a run says otherwise: BFGS relaxes the defect's forms to 0.015 eV/Å or for 150 steps, whichever comes first. Each hop is first relaxed halfway along, in up to 5 of the roomiest ways past the atoms in between. Only hops that may bear on a barrier, and a few more, get a band, by one of those ways. Another way gets one only if its middle lies below that band's top, so a lower way can be missed. A band starts with 5 to 9 images between its ends, and has springs of 1 eV/Å² and the improved tangent. FIRE moves it to 0.3 eV/Å or for 25 steps, and then, with its top image climbing and looser limits for the others, to 0.04 eV/Å or for 80 steps. A band that passes a resting place is split there. A top image that hasn't settled is then moved on its own, by BFGS. A hop is given up if its ends relax to other places, if over 0.12 eV/Å is left on its top image, or if an atom jumps over 2.2 Å between images. In a larger cell BFGS relaxes each form and saddle to 0.01 eV/Å or for 110 steps, with a saddle kept from moving along its unstable mode, or along its band if none is found. It counts as lost there if its fastest atom's distance to one of its 4 nearest neighbours changes by over 0.3 Å. Any band still running 120 minutes into the search is stopped, and so is any relaxation at 180 minutes. Fixed settings of the denser bands in PET-OMat: up to 12 hops that still have no saddle, and may decide the easiest path or the barrier that was asked for, get such bands from two starts, and keep the lower. Those have 7 to 35 images between their ends, whatever number the run has set, and springs of 5 eV/Å². FIRE moves them whole for up to 250 steps, and only then do their top images climb, by BFGS. They are given up 220 minutes into the search, and in this potential the search's other two limits on time are 180 minutes longer than usual. Within one search, any second potential only recalculates the energies, with no atom moved, and its figures aren't given here."]}, "run_times": {"this_calculation": ["The learned potential PET-OMat, relaxations and nudged elastic bands for an interstitial's hops, then single points of the smaller cell in MACE-MPA-0 (65 atoms, at least 19 paths, minima and saddles relaxed again with 321 atoms): 4.0 h on 16 vCPUs (Intel Xeon)."]}}